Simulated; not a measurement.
{"formula": "Y2Ir2O7", "space_group": "Fd-3m", "property": "magnetic moments under pressure", "method": {"name": "r²SCAN, from cells of slightly less and more volume with the shape and atoms relaxed, at 0 K", "program": "The DFT code (and the DFT code for the ground state's spin–orbit coupling)", "known_error": "In our tests of r²SCAN on three strongly magnetic metals, the net moment's fall with pressure was within 12% of the measured one in two of them, but three times too small in YFe₂, and in 29 crystals whose d ln m/d ln V was 1 or more, another meta-GGA found no magnetic order in half, and typically differed by a factor of two in the rest."}, "notes": ["The values leave out spin–orbit coupling.", "The remaining notes are on the crystal's structure and ground state.", "Without a U, r²SCAN can turn an insulating oxide or halide with moments into a metal.", "The magnetic orders were compared without spin–orbit coupling, which is strong on Ir, and can change which is lowest.", "r²SCAN can give a metal moments that are too large, or that the real one lacks, and can choose the wrong order."], "caution": "Some of these results are doubtful; see the notes after them.", "structure": {"origin_choice": 2, "cell": {"a": 10.164}, "sites": [["Y", "16c", 0, 0, 0], ["Ir", "16d", 0.5, 0.5, 0.5], ["O", "8a", 0.125, 0.125, 0.125], ["O", "48f", 0.4128, 0.125, 0.125]], "relaxed_in": "r²SCAN", "starting_structure": "a calculated one from the Materials Project"}, "values": {"log_moment_slope_with_log_volume": null, "hydrostatic_bulk_modulus_GPa": 217}, "ground_state": {"method": "r²SCAN", "program": "The DFT code, and the DFT code for spin–orbit coupling, in r²SCAN's locally collinear form", "energy_above_hull_meV_per_atom": 0, "magnetic_order": "ferromagnetic"}, "notes_on_the_results": {"notes": ["With 2% less and more volume (steps of 0.02 in ln V), and the shape and atoms relaxed, in the same magnetic order, the pressure changes by +4.54 and −4.16 GPa, which is a bulk modulus of 217 GPa.", "Its elastic constants didn't settle whether the structure is mechanically stable, and these results are for it with its symmetry kept.", "The remaining notes are on the crystal's structure and ground state.", "The Ir ions lie on a symmetry axis and, by a rough count from the net moment, may have their d level partly filled, and no run started from a Jahn–Teller distortion that alternates from ion to ion. So r²SCAN could have missed a gap that needs such a distortion, or an order of the orbitals or charges.", "Spin–orbit coupling takes the ground state's largest spin moment from 0.50 to 0.33 μB.", "The run with the coupling was started afresh, and also from larger moments. The starts ended within 0.1 meV per atom of each other, and the first is given.", "With spin–orbit coupling, Ir's spin density can point many ways within each atom, and r²SCAN has no unique form for that. The run with it takes the locally collinear form, which follows the spin's direction at each point. The gap and Ir's spin can depend strongly on that choice, and on the code. The projected form, which is the DFT code's default and takes only the spin along one axis, tends to give narrower gaps, and the multicollinear form wider ones. None is known to be the most accurate."]}, "run_times": {"this_property": ["r²SCAN relaxation in a fixed cell, 3 runs (22 atoms, 7×7×7 k-mesh, spin-polarised): from 32 s (3 steps) to 74 s (1 step) on 16 vCPUs (AMD EPYC), summing to 2.6 min."]}}